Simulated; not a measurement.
{"what": "Decomposition of Ir(hfac)(CO)2 in the gas", "formula": "IrC7HO4F6", "abbreviations": {"hfac": "hexafluoroacetylacetonate, C5HO2F6"}, "about": "The first step by which one uncharged molecule falls into two, in the gas, which competes with atomic layer deposition. Routes of several steps, chains of radicals, reactions between molecules and those on surfaces weren't searched, and any of them can be far faster. The molecule is a precursor, a co-reactant or a possible by-product of a cycle that deposits a conductor, and may never have been made. Formulas show which atoms are joined, and no multiple bonds.", "method": {"program": "The DFT code, in Gaussian basis sets, with all electrons and scalar relativity (X2C), but for the values that are marked as in plane waves.", "search": "The learned potential OrbMol-v2 searched each species' shapes, conformers and spins. It also ranked the breaking of every bond outside a ring, and the usual eliminations, in which an atom or group moves through a ring of up to six to another that then leaves. It sought the saddles of up to six with low products. DFT followed the loss of each ligand from a metal, and what the potential found likeliest of the rest. Retro-ene steps, those that break two bonds of a ring, and most within one alkyl group weren't searched.", "structures": "The lowest few forms of each low spin, and the saddles, were relaxed in PBE0-D3(BJ), which also gave the harmonic vibrations. That used x2c-TZVPPall on C and H, and the energies' basis on other atoms.", "energies": "Single points on those structures, each with a search for lower electronic states, in x2c-TZVPPall (quadruple zeta from K on) with added diffuse functions, and with no counterpoise correction. Open shells are unrestricted, and so is a singlet where that lowers it. Each species has the spin that is lowest in ωB97M-V, which is the main method, and a saddle has the molecule's. ωB97M(2) is a double hybrid, which can fail badly for a partly filled d shell.", "CCSD(T)": "On restricted Hartree–Fock orbitals, in x2c-TZVPPall, plus MP2's change on going to x2c-QZVPPall with added diffuse functions. Hf to Hg instead have cc-pwCVTZ-PP and cc-pwCVQZ-PP, with core potentials. The valence is correlated, with any shells just under it. It isn't extrapolated to a complete basis.", "plane_waves": "Four functionals that are used on metals' surfaces are shown for comparison, and enter no rate. They are PAW single points on the same structures and spins, with 10 Å or more between periodic images, and cutoffs centred on 510 or 570 eV. RPBE has no dispersion, and optB88-vdW is close kin to rev-vdW-DF2, so their agreement shows little.", "thermal_terms": "An ideal gas of rigid rotors with unscaled harmonic vibrations, in one conformer. The entropy of modes under about 100 cm⁻¹ is damped by Grimme's formula. All the methods share these terms, and the spin–orbit shift.", "charges_and_bond_orders": "Intrinsic charges come from the DFT code's own form of intrinsic atomic orbitals, and bond orders are Wiberg–Mayer indices in similar orbitals.", "rates": "A channel with a saddle has transition-state theory's rate, with no tunnelling. One without is a rough ceiling, as no path was calculated: the equilibrium constant, times the rate at which its products would rejoin at every collision of hard spheres 5 Å across. That ceiling and kT/h cap every channel. A barrier to rejoining, a change of spin or the need to line up can make the real rate lower by powers of ten. Each is then slowed to 100 Pa of N2 by Lindemann and Hinshelwood's formula, with strong collisions and harmonic states. They're forward rates alone, and an error of 10 kJ/mol changes one 8-fold at 300 °C. The shared entropies' error can be tenfold too, and isn't in the spread."}, "check_against_measurements": "On 25 measured binding enthalpies of neutral ligands (mostly CO on transition metals, and amines and ethers on group 13), ωB97M-V is off by a mean of 13 kJ/mol (12%), and misses the marks that were set beforehand. A check on 9 measured activation energies (of β-hydride elimination from alkyls of B, Al and Ga, and of the decay of SiH4, Si2H6 and GeH4) missed its marks, as only 5 gave a saddle in PBE0. With ωB97M-V added for such saddles, 9 of the same cases give one, and ωB97M-V is off by a mean of 10 kJ/mol (6.3%), and most on Si2H6, whose saddle lies under its products. Its changes between like molecules are 83% off, and too few are clear for a verdict. On 30 measured transition metals' bond enthalpies (nearly all to F, Cl or methyl, and none of them to Zr or Hf), ωB97M-V is off by a mean of 18 kJ/mol (4.8%), and passes the marks that were set beforehand. Those had too few cases like this molecule's fastest channel to check it. Against 5 measured rates of silanes' and aluminium alkyls' eliminations at high pressure, the rates were off by a mean factor of 18.1 in ωB97M-V, 19.8 in PBE0-D3(BJ) and 86.0 in r²SCAN-D4. As free-energy barriers, in ωB97M-V, 8 differences between them of over 0.2 eV (0.68 on average) were 29% off, and 100% had the right sign. So ωB97M-V missed our pass mark (tenfold, with differences under 50% off and 85% right in sign). No transition metal's rate was checked, nor the slowing at low pressure.", "searched": {"starts_of_the_molecule": 34, "channels_ranked_by_the_learned_potential": 10, "saddles_sought": 1, "saddles_that_it_found": 1}, "doubts": ["Some of these results are doubtful; see the notes after them."], "channels": [{"reaction": "Ir(hfac)(CO)2 → Ir(hfac)(CO) + CO", "how": "a ligand leaves the metal", "products_less_the_molecule": {"enthalpy_at_298_K_kJ_per_mol": {"ωB97M-V": 275.7, "PBE0-D3(BJ)": 302.7, "r²SCAN-D4": 310.9, "ωB97M(2)": 293.8, "CCSD(T)": 285.9}, "agreement": "They agree on its sign, and span 35 kJ/mol, or 13% of ωB97M-V's.", "the_same_in_plane_waves": {"rev-vdW-DF2": 294.2, "r²SCAN+rVV10": 310.9, "optB88-vdW": 289.1, "RPBE": 268.5}, "spin–orbit_shift_within_those_kJ_per_mol (self-consistent two-component PBE0's)": -7.0, "PBE0-D3(BJ)_entropy_at_298_K_and_1_bar_J_per_mol_K": 164}, "ceiling_on_the_forward_rate_at_300_°C": {"log10_per_s_in_100_Pa_of_N2": {"ωB97M-V": -6.6, "PBE0-D3(BJ)": -9.0, "r²SCAN-D4": -9.8, "ωB97M(2)": -8.2, "CCSD(T)": -7.5}, "in_ωB97M-V": {"at_high_pressure": {"log10_per_s": -6.6, "Arrhenius_energy_kJ_per_mol": 275, "log10_of_the_prefactor_per_s": 18.5}, "log10_of_the_share_of_10_Pa_of_this_reactant_that_this_step_alone_would_split_at_equilibrium": -6.2}}}, {"reaction": "Ir(hfac)(CO)2 → Ir(CF3)(CO)2 + CF3C(O)CHCO", "how": "C moves from C to Ir, in a form in which a ligand has partly or wholly let go of the metal", "products_less_the_molecule": {"enthalpy_at_298_K_kJ_per_mol": {"ωB97M-V": 279.9, "PBE0-D3(BJ)": 293.7, "r²SCAN-D4": 282.4, "ωB97M(2)": 292.6, "CCSD(T)": 296.2}, "agreement": "They agree on its sign, and span 16 kJ/mol, or 6% of ωB97M-V's.", "the_same_in_plane_waves": {"rev-vdW-DF2": 263.8, "r²SCAN+rVV10": 286.0, "optB88-vdW": 262.7, "RPBE": 202.7}, "spin–orbit_shift_within_those_kJ_per_mol (self-consistent two-component PBE0's)": -0.7, "PBE0-D3(BJ)_entropy_at_298_K_and_1_bar_J_per_mol_K": 232}, "saddle": {"notes": "It's the lowest of 16 tries with the learned potential, refined in PBE0-D3(BJ). Only the potential's own saddle, which lies close by, was followed downhill to both sides. At the saddle these bonds of the molecule are already open: Ir–O (3.08 Å). So it may join an isomer of the molecule to a complex of the products. The opening's own barrier wasn't calculated, which makes the rate a ceiling for this route, and another molecule's saddle may be of another kind. In ωB97M-V's enthalpy it lies below the separate products.", "over_the_molecule": {"enthalpy_at_298_K_kJ_per_mol": {"ωB97M-V": 256.7, "PBE0-D3(BJ)": 255.2, "r²SCAN-D4": 231.8, "ωB97M(2)": 253.3, "CCSD(T)": 255.9}, "agreement": "They agree on its sign, and span 25 kJ/mol, or 10% of ωB97M-V's.", "the_same_in_plane_waves": {"rev-vdW-DF2": 220.6, "r²SCAN+rVV10": 228.9, "optB88-vdW": 220.2, "RPBE": 228.2}, "spin–orbit_shift_within_those_kJ_per_mol (self-consistent two-component PBE0's)": -0.9, "PBE0-D3(BJ)_entropy_at_298_K_and_1_bar_J_per_mol_K": 5}, "in_PBE0-D3(BJ)": {"imaginary_wavenumber_cm⁻¹": 306, "breaking": [{"bond": "C–C", "length_Å": 1.895, "PBE0_order": 0.56}, {"bond": "Ir–O", "length_Å": 3.085, "PBE0_order": 0.1}], "forming": [{"bond": "Ir–C", "length_Å": 2.528, "PBE0_order": 0.12}], "atoms_Å": "Ir 0.000 0.000 0.000; C 0.894 0.558 -1.482; O 1.497 0.902 -2.383; C -0.288 1.777 0.463; O -0.456 2.859 0.761; O 0.227 -1.964 -0.360; C 1.061 -2.544 0.444; C 1.575 -1.962 1.551; H 2.342 -2.417 2.160; C 1.078 -0.667 1.955; O 1.564 0.163 2.654; C -0.785 -0.723 2.292; F -1.829 -0.950 1.432; F -1.066 0.381 2.959; F -0.793 -1.742 3.138; C 1.429 -3.958 0.031; F 0.343 -4.728 -0.012; F 2.295 -4.510 0.880; F 1.984 -3.961 -1.182"}}, "ceiling_on_the_forward_rate_at_300_°C": {"log10_per_s_in_100_Pa_of_N2": {"ωB97M-V": -10.0, "PBE0-D3(BJ)": -9.9, "r²SCAN-D4": -7.7, "ωB97M(2)": -9.7, "CCSD(T)": -9.9}, "in_ωB97M-V": {"at_high_pressure": {"log10_per_s": -10.0, "Arrhenius_energy_kJ_per_mol": 262, "log10_of_the_prefactor_per_s": 13.9}, "log10_of_the_share_of_10_Pa_of_this_reactant_that_this_step_alone_would_split_at_equilibrium": -4.5}}}, {"reaction": "Ir(hfac)(CO)2 → Ir(CO)2 + hfac", "how": "a ligand leaves the metal", "products_less_the_molecule": {"enthalpy_at_298_K_kJ_per_mol": {"ωB97M-V": 434.6, "PBE0-D3(BJ)": 449.9, "r²SCAN-D4": 464.0, "ωB97M(2)": 472.2, "CCSD(T)": 456.2}, "agreement": "They agree on its sign, and span 38 kJ/mol, or 9% of ωB97M-V's.", "the_same_in_plane_waves": {"rev-vdW-DF2": 464.7, "r²SCAN+rVV10": 467.3, "optB88-vdW": 454.7, "RPBE": 393.2}, "spin–orbit_shift_within_those_kJ_per_mol (self-consistent two-component PBE0's)": -30.2, "PBE0-D3(BJ)_entropy_at_298_K_and_1_bar_J_per_mol_K": 215}, "ceiling_on_the_forward_rate_at_300_°C": {"log10_per_s_in_100_Pa_of_N2": {"ωB97M-V": -18.7, "PBE0-D3(BJ)": -20.1, "r²SCAN-D4": -21.4, "ωB97M(2)": -22.2, "CCSD(T)": -20.7}, "in_ωB97M-V": {"at_high_pressure": {"log10_per_s": -18.7, "Arrhenius_energy_kJ_per_mol": 434, "log10_of_the_prefactor_per_s": 20.8}, "log10_of_the_share_of_10_Pa_of_this_reactant_that_this_step_alone_would_split_at_equilibrium": -12.1}}}], "these_channels_together": {"conditions": "10 Pa of the vapour in 100 Pa of N2. In ωB97M-V at 300 °C the fastest is Ir(hfac)(CO)2 → Ir(hfac)(CO) + CO, which has only a ceiling. It's for single molecules, with no oligomer counted.", "fastest_of_them_at_300_°C": {"ωB97M-V": "Ir(hfac)(CO)2 → Ir(hfac)(CO) + CO", "PBE0-D3(BJ)": "Ir(hfac)(CO)2 → Ir(hfac)(CO) + CO", "r²SCAN-D4": "Ir(hfac)(CO)2 → Ir(CF3)(CO)2 + CF3C(O)CHCO", "ωB97M(2)": "Ir(hfac)(CO)2 → Ir(hfac)(CO) + CO", "CCSD(T)": "Ir(hfac)(CO)2 → Ir(hfac)(CO) + CO"}, "log10_of_the_ceiling_on_the_forward_rate_per_s": {"100 °C": {"ωB97M-V": -20.0, "PBE0-D3(BJ)": -22.5, "r²SCAN-D4": -19.3, "ωB97M(2)": -22.1, "CCSD(T)": -21.4}, "200 °C": {"ωB97M-V": -11.9, "PBE0-D3(BJ)": -14.6, "r²SCAN-D4": -12.3, "ωB97M(2)": -13.8, "CCSD(T)": -13.0}, "300 °C": {"ωB97M-V": -6.6, "PBE0-D3(BJ)": -9.0, "r²SCAN-D4": -7.7, "ωB97M(2)": -8.2, "CCSD(T)": -7.5}, "400 °C": {"ωB97M-V": -2.9, "PBE0-D3(BJ)": -4.9, "r²SCAN-D4": -4.5, "ωB97M(2)": -4.3, "CCSD(T)": -3.6}}, "spread_across_methods_in_powers_of_ten": {"100 °C": 3.3, "200 °C": 2.7, "300 °C": 2.4, "400 °C": 2.1}, "°C_at_which_the_ceiling_on_the_forward_rate_reaches_0.01_per_s": {"ωB97M-V": 430, "PBE0-D3(BJ)": 495, "r²SCAN-D4": 495, "ωB97M(2)": 475, "CCSD(T)": 455}, "°C_at_which_Ir(hfac)(CO)2 → Ir(hfac)(CO) + CO_alone_would_split_1%_of_10_Pa_of_its_reactant_at_equilibrium": {"ωB97M-V": 585, "PBE0-D3(BJ)": 670, "r²SCAN-D4": 695, "ωB97M(2)": 645, "CCSD(T)": 620}}, "species": [{"species": "Ir(hfac)(CO)2", "spin_in_ωB97M-V": "singlet", "spins_relaxed_in_DFT": ["singlet"], "in_PBE0-D3(BJ)": {"ligands": [{"ligand": "CO", "count": 2, "distances_Å": {"Ir–C": [1.835]}, "summed_bond_order": 1.14, "intrinsic_charge_e": 0.0}, {"ligand": "hfac", "count": 1, "distances_Å": {"Ir–O": [2.032, 2.032]}, "summed_bond_order": 0.66, "intrinsic_charge_e": -0.54}], "centre's_charge_e": {"intrinsic": 0.53, "Bader": 0.84}, "dipole_moment_D": 0.81, "highest_filled_level_eV": -7.57, "orbital_gap_eV": 4.36, "zero_point_energy_kJ_per_mol": 226.3, "entropy_at_298_K_J_per_mol_K": 555, "atoms_Å": "Ir 0.000 0.000 0.000; C 0.503 0.278 -1.743; O 0.817 0.448 -2.825; C -0.596 1.735 0.062; O -0.969 2.810 0.102; O 0.649 -1.925 -0.052; C 0.606 -2.769 0.880; C 0.115 -2.599 2.166; H 0.151 -3.426 2.855; C -0.422 -1.392 2.587; O -0.549 -0.327 1.929; C -0.952 -1.265 4.021; F -2.248 -0.963 4.003; F -0.306 -0.294 4.662; F -0.800 -2.392 4.715; C 1.187 -4.129 0.471; F 0.504 -4.624 -0.559; F 1.138 -5.015 1.465; F 2.458 -3.990 0.103"}}, {"species": "Ir(hfac)(CO)", "spin_in_ωB97M-V": "singlet", "spins_relaxed_in_DFT": ["singlet", "triplet"], "in_PBE0-D3(BJ)": {"ligands": [{"ligand": "CO", "count": 1, "distances_Å": {"Ir–C": [1.826]}, "summed_bond_order": 1.23, "intrinsic_charge_e": -0.06}, {"ligand": "hfac", "count": 1, "distances_Å": {"Ir–O": [1.923, 1.995]}, "summed_bond_order": 1.06, "intrinsic_charge_e": -0.45}], "centre's_charge_e": {"intrinsic": 0.52, "Bader": 0.78}, "atoms_Å": "Ir 0.000 0.000 0.000; C -1.108 1.435 -0.218; O -1.788 2.343 -0.365; O 1.338 -1.475 0.132; C 1.149 -2.526 0.803; C 0.019 -2.847 1.544; H -0.003 -3.787 2.071; C -1.087 -2.018 1.643; O -1.293 -0.878 1.122; C -2.293 -2.461 2.475; F -3.365 -2.593 1.696; F -2.567 -1.557 3.411; F -2.075 -3.628 3.078; C 2.325 -3.503 0.753; F 2.562 -3.872 -0.505; F 2.094 -4.602 1.470; F 3.424 -2.922 1.229"}}, {"species": "CO", "spin_in_ωB97M-V": "singlet", "in_PBE0-D3(BJ)": {"bond_lengths_Å": {"C–O": [1.12]}, "atoms_Å": "C 0.000 0.000 0.000; O -1.112 0.001 -0.160"}}, {"species": "Ir(CO)2", "spin_in_ωB97M-V": "doublet", "spins_relaxed_in_DFT": ["doublet"], "in_PBE0-D3(BJ)": {"ligands": [{"ligand": "CO", "count": 2, "distances_Å": {"Ir–C": [1.907]}, "summed_bond_order": 0.9, "intrinsic_charge_e": -0.01}], "centre's_charge_e": {"intrinsic": 0.02, "Bader": 0.24}, "atoms_Å": "Ir 0.000 0.000 0.000; C 1.073 -1.575 -0.072; O 1.711 -2.512 -0.112; C -1.078 1.572 0.078; O -1.720 2.505 0.125"}}, {"species": "hfac", "spin_in_ωB97M-V": "doublet", "in_PBE0-D3(BJ)": {"bond_lengths_Å": {"C–O": [1.21], "C–C": [1.45, 1.55], "C–H": [1.08], "C–F": [1.32, 1.33, 1.34]}, "atoms_Å": "O 0.000 0.000 0.000; C 0.477 -0.516 -0.986; C -0.218 -1.626 -1.615; H -1.144 -1.882 -1.111; C 0.162 -2.397 -2.779; O 1.160 -2.242 -3.441; C -0.850 -3.508 -3.155; F -0.460 -4.177 -4.219; F -0.988 -4.362 -2.133; F -2.050 -2.968 -3.398; C 1.816 0.031 -1.541; F 2.754 -0.915 -1.517; F 2.228 1.045 -0.800; F 1.662 0.462 -2.792"}}, {"species": "Ir(CF3)(CO)2", "spin_in_ωB97M-V": "singlet", "spins_relaxed_in_DFT": ["singlet"], "in_PBE0-D3(BJ)": {"ligands": [{"ligand": "CO", "count": 1, "distances_Å": {"Ir–C": [1.797]}, "summed_bond_order": 1.31, "intrinsic_charge_e": 0.01}, {"ligand": "CO", "count": 1, "distances_Å": {"Ir–C": [1.902]}, "summed_bond_order": 0.91, "intrinsic_charge_e": -0.03}, {"ligand": "CF3", "count": 1, "distances_Å": {"Ir–C": [2.023], "Ir–F": [2.225]}, "summed_bond_order": 0.71, "intrinsic_charge_e": -0.39}], "centre's_charge_e": {"intrinsic": 0.41, "Bader": 0.62}, "atoms_Å": "Ir 0.000 0.000 0.000; C 0.039 0.553 -1.709; O 0.061 0.922 -2.791; C 0.377 -1.779 -0.559; O 0.600 -2.850 -0.861; F 0.489 2.468 1.602; C -0.396 1.575 1.206; F -0.259 0.433 2.167; F -1.595 2.074 1.431"}}, {"species": "CF3C(O)CHCO", "spin_in_ωB97M-V": "singlet", "in_PBE0-D3(BJ)": {"bond_lengths_Å": {"C–O": [1.14, 1.2], "C–C": [1.33, 1.45, 1.55], "C–H": [1.08], "C–F": [1.33, 1.34]}, "atoms_Å": "O 0.000 0.000 0.000; C -0.974 -0.500 -0.333; C -2.079 -1.060 -0.805; H -2.191 -1.043 -1.882; C -3.133 -1.683 -0.038; O -4.113 -2.182 -0.526; C -3.008 -1.709 1.504; F -1.849 -1.172 1.923; F -3.997 -1.016 2.056; F -3.063 -2.957 1.952"}}], "relaxed_again_in_plane_waves": {"method": "From the same search, relaxed in rev-vdW-DF2 with the spin held, and with vibrations by finite differences. Its entropy is harmonic, at 1 bar, with softer modes raised to 50 cm⁻¹.", "species": [{"species": "Ir(hfac)(CO)2", "in_rev-vdW-DF2": {"spin": "singlet", "entropy_at_298_K_J_per_mol_K": 581, "wavenumbers_cm⁻¹_(imaginary_as_negative)": "16 18 41 52 72 94 103 104 120 146 185 196 246 258 258 318 345 376 487 494 502 507 508 528 530 538 559 590 596 645 667 698 721 747 799 824 936 1083 1100 1102 1125 1131 1149 1211 1301 1442 1539 1567 2014 2076 3162", "unsettled_with_a_force_of_eV_per_Å": 0.088}}]}, "notes_on_the_results": {"doubts": ["Ir(CO)2 has a degenerate ground state, whose spin–orbit lowering (about 42 kJ/mol to first order) is treated only roughly, and may be off by half or more. Every method shares that error."]}, "run_times": ["search over shapes, conformers and spins, with the learned potential OrbMol-v2, 7 runs (2 to 19 atoms): 9 to 111 s each on 4 vCPUs (AMD EPYC, Intel Xeon).", "rev-vdW-DF2 relaxations and vibrations in plane waves, in the DFT code (19 atoms): 1,688 s on 16 vCPUs (AMD EPYC).", "single points in four functionals in plane waves, in the DFT code, 4 runs (17 to 19 atoms): 121 to 232 s each on 16 vCPUs (AMD EPYC).", "PBE0-D3(BJ) relaxations and vibrations, in the DFT code, 2 runs (17 to 19 atoms): 542 to 722 s each on 16 vCPUs (AMD EPYC).", "single points in four functionals, with PBE0's charges and bond orders, in the DFT code, 3 runs (17 to 19 atoms): 176 to 459 s each on 16 vCPUs (AMD EPYC).", "survey of the ways to fall apart, with the learned potential OrbMol-v2 (19 atoms): 80 s on 4 vCPUs (AMD EPYC).", "PBE0 single points without and with spin–orbit coupling, in the DFT code, 4 runs (14 to 19 atoms): 33 to 115 s each on 8 vCPUs (AMD EPYC).", "CCSD(T) in a triple-zeta basis, and MP2 in a quadruple-zeta one, in the DFT code, 4 runs (14 to 19 atoms): 53 to 77 s each on one H200.", "PBE0-D3(BJ) relaxations and vibrations, in the DFT code, 3 runs (2 to 10 atoms): 9 to 1,959 s each on 4 vCPUs (AMD EPYC).", "single points in four functionals, with PBE0's charges and bond orders, in the DFT code, 3 runs (2 to 10 atoms): 7 to 374 s each on 4 vCPUs (AMD EPYC).", "PBE0 single points without and with spin–orbit coupling, in the DFT code, 4 runs (2 to 10 atoms): 4 to 35 s each on 4 vCPUs (AMD EPYC).", "CCSD(T) in a triple-zeta basis, and MP2 in a quadruple-zeta one, in the DFT code (2 atoms): 4 s on 4 vCPUs (AMD EPYC).", "single points in four functionals in plane waves, in the DFT code, 5 runs (2 to 14 atoms): 57 to 160 s each on 8 vCPUs (AMD EPYC).", "CCSD(T) in a triple-zeta basis, and MP2 in a quadruple-zeta one, in the DFT code (5 atoms): 222 s on 8 vCPUs (AMD EPYC).", "PBE0-D3(BJ) relaxations and vibrations, in the DFT code, 2 runs (9 to 14 atoms): 176 to 542 s each on 8 vCPUs (AMD EPYC).", "single points in four functionals, with PBE0's charges and bond orders, in the DFT code, 2 runs (9 to 14 atoms): 72 to 137 s each on 8 vCPUs (AMD EPYC).", "search for a saddle point, with the learned potential OrbMol-v2 (19 atoms): 161 s on 4 vCPUs (AMD EPYC).", "CCSD(T) in a triple-zeta basis, and MP2 in a quadruple-zeta one, in the DFT code, 2 runs (9 to 10 atoms): 61 to 202 s each on 16 vCPUs (AMD EPYC).", "PBE0-D3(BJ) saddle search and vibrations, in the DFT code (19 atoms): 277 s on 16 vCPUs (AMD EPYC)."]}